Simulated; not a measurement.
{"material": "monolayer PdSe₂ on RhTe₂", "family": "contacts to monolayer semiconductors", "design": {"channel": "PdSe2", "contact": "RhTe2", "face": null}, "system": "monolayer PdSe₂ on RhTe₂", "channel": "PdSe₂", "contact": "RhTe₂", "contact_structure": "1T", "contact_face": "(0001)", "method": "One unstrained sheet on a slab of the contact, relaxed in r²SCAN+rVV10 by our DFT code, with 0.1 eV of Gaussian smearing, from a structure that the learned potential PET-MAD had chosen and relaxed. The Fermi level and the electrostatic potential are from r²SCAN+rVV10 single points in our DFT code. The work of separation is from r²SCAN+rVV10 single points on the whole and its two parts, in our DFT code. The free sheet's HSE06 band edges, from our DFT code, with corrections for spin–orbit coupling and the k-mesh from r²SCAN+rVV10 in VASP 6.6.1 (our patched build), are placed by the electrostatic potential at the sheet's innermost atoms. The values are the cells' weighted mean. The contact's top face has distorted and its underside hasn't, so the change in the vacuum level is counted from that top face, with the sheet removed and the contact's atoms left in place. That face's work function is from a single point on each bare slab, in r²SCAN+rVV10 in our DFT code, and wasn't checked against experiment.", "check_against_measurements": {"summary": "Against published spectra of 18 monolayers on clean conductors (such as those of Bruix et al.), hole barriers were 0.20 eV off (root mean square, and 0.64 at worst), and the change from one channel to another 0.13 eV off, while three monolayer transistors' electron barriers (Xing et al. and Liu et al.) were 0.16 to 0.63 eV under the calculated ones. The change from one contact to another is much less sure: in those spectra it was 0.23 eV off, no better than predicting no change (0.20), and in devices, mostly of thicker flakes that were calculated as one sheet, it was 0.34 eV off against 0.42, a gain that rests on one laboratory's series, with only 5 of 14 large calculated changes measured at half their size or more. One more measured contact gave no result, as its relaxation didn't settle. A later comparison, with one spectrum each of MoSSe, WSSe, PtTe₂, phosphorene, arsenene and PbI₂ (such as that of Sakano et al.), was worse: their hole barriers were 0.38 eV off (0.73 for phosphorene), and a change of channel 0.41 eV, against 0.73 for predicting none. Beyond those, only the dichalcogenides of Mo and W, PtSe₂, InSe and GaSe were compared. The other properties, the metallic compounds and most of the other contacts weren't.", "properties": {"electron barrier": {"bar": "missed, with an error of 0.23 eV in a change of contact in spectra, against 0.20 for predicting no change, though it met the bar in devices and, over all the spectra, for a change of channel", "least_change_taken_as_resolved": "0.45 eV"}, "hole barrier": {"bar": "missed, with an error of 0.23 eV in a change of contact in spectra, against 0.20 for predicting no change, though it met the bar in devices and, over all the spectra, for a change of channel", "least_change_taken_as_resolved": "0.45 eV"}}, "failed": {"a barrier's change between two contacts, against spectra": "an error in a change of 0.23 eV, against a bar of 0.40 and 0.20 for predicting no change, though it beat that against devices"}}, "limits": "This is an ideal, clean and static contact to an undoped sheet, unlike a metal that is evaporated straight onto one. The free sheet's edges are moved rigidly, which leaves out the contact's screening of the gap and the mixing of their states. Barriers read from transistors can be far lower. Only pure Fe, Co and Ni have spin, and no charge density wave is looked for, though a contact's free top layer can relax into one. The sheet can shift one thin slab's work function by up to about 0.3 eV.", "definitions": "The electron barrier is the sheet's conduction edge less the Fermi level, and the hole barrier the Fermi level less its valence edge. The spacing is between the two facing planes of atoms. The work of separation parts the two without letting either relax.", "free_sheet": {"structure": "pentagonal", "lattice_A": [5.642, 5.847], "ionisation_energy_eV": 5.971, "electron_affinity_eV": 3.726}, "values": {"electron_barrier_eV": 1.218, "hole_barrier_eV": 1.027, "work_function_of_slab_underside_eV": 5.184, "work_function_of_bare_top_face_eV": 5.062, "vacuum_level_change_on_adding_sheet_eV": -0.074, "rigid_work_of_separation_J_per_m2": 0.33, "spacing_between_outer_planes_A": 3.087}, "cells": [{"contact_thickness": "2 layers", "contact_strains": [0.0332, -0.0407], "area_A2": 197.9, "weight": 1, "values": {"electron_barrier_eV": 1.218, "hole_barrier_eV": 1.027, "work_function_of_slab_underside_eV": 5.184, "work_function_of_bare_top_face_eV": 5.062, "vacuum_level_change_on_adding_sheet_eV": -0.074, "rigid_work_of_separation_J_per_m2": 0.33, "spacing_between_outer_planes_A": 3.087}, "largest_force_eV_per_A": 0.038, "structure_from_learned_potential": {"cell_A": [[-11.283, 0.0, 0.0], [-5.642, -17.54, 0.0], [0.0, 0.0, 27.129]], "symbols": ["Se", "Se", "Pd", "Pd", "Se", "Se", "Se", "Se", "Pd", "Pd", "Se", "Se", "Se", "Se", "Pd", "Pd", "Se", "Se", "Se", "Se", "Pd", "Pd", "Se", "Se", "Se", "Se", "Pd", "Pd", "Se", "Se", "Se", "Se", "Pd", "Pd", "Se", "Se", "Te", "Te", "Te", "Te", "Te", "Te", "Te", "Te", "Te", "Te", "Te", "Te", "Te", "Te", "Te", "Rh", "Rh", "Rh", "Rh", "Rh", "Rh", "Rh", "Rh", "Rh", "Rh", "Rh", "Rh", "Rh", "Rh", "Rh", "Te", "Te", "Te", "Te", "Te", "Te", "Te", "Te", "Te", "Te", "Te", "Te", "Te", "Te", "Te", "Te", "Te", "Te", "Te", "Te", "Te", "Te", "Te", "Te", "Te", "Te", "Te", "Te", "Te", "Te", "Rh", "Rh", "Rh", "Rh", "Rh", "Rh", "Rh", "Rh", "Rh", "Rh", "Rh", "Rh", "Rh", "Rh", "Rh", "Te", "Te", "Te", "Te", "Te", "Te", "Te", "Te", "Te", "Te", "Te", "Te", "Te", "Te", "Te"], "positions_A": [[-24.14, -21.247, 19.929], [-22.502, -18.295, 20.13], [-21.93, -20.493, 19.198], [-19.082, -17.558, 19.141], [-21.371, -16.912, 18.558], [-19.744, -19.768, 18.4], [-24.146, -15.316, 20.093], [-22.496, -12.367, 19.948], [-21.94, -14.648, 19.258], [-19.083, -11.744, 18.967], [-21.342, -11.104, 18.257], [-19.749, -14.017, 18.408], [-18.456, -21.204, 19.776], [-16.853, -18.273, 19.854], [-16.244, -20.48, 19.018], [-13.402, -17.569, 19.284], [-15.574, -16.892, 18.415], [-13.969, -19.788, 18.429], [-18.446, -15.328, 19.892], [-16.854, -12.398, 19.759], [-16.243, -14.648, 19.058], [-13.41, -11.735, 19.05], [-15.607, -11.078, 18.232], [-13.966, -14.03, 18.398], [-18.466, -9.509, 19.705], [-16.848, -6.61, 19.75], [-16.248, -8.818, 18.904], [-13.435, -5.867, 18.934], [-15.683, -5.144, 18.3], [-14.026, -8.112, 18.17], [-12.835, -9.464, 19.745], [-11.209, -6.571, 19.689], [-10.622, -8.81, 18.912], [-7.781, -5.891, 18.985], [-9.984, -5.162, 18.212], [-8.388, -8.129, 18.198], [-0.03, 0.274, 15.332], [-9.367, -17.236, 15.333], [-1.868, -3.262, 15.287], [-13.167, -17.225, 15.431], [-5.642, -3.18, 15.403], [-3.762, -6.752, 15.283], [-9.419, -3.242, 15.303], [-7.505, -6.666, 15.303], [-5.674, -10.185, 15.303], [-11.305, -6.751, 15.319], [-9.39, -10.204, 15.282], [-7.498, -13.703, 15.29], [-13.171, -10.24, 15.357], [-11.274, -13.719, 15.431], [-15.054, -13.702, 15.348], [-1.894, -0.986, 13.922], [-5.649, -0.919, 13.994], [-3.812, -4.448, 13.949], [-9.383, -0.928, 13.984], [-7.483, -4.404, 13.928], [-5.665, -7.947, 13.892], [-11.266, -4.5, 13.893], [-9.383, -7.924, 13.925], [-7.523, -11.46, 13.894], [-13.175, -8.004, 13.9], [-11.276, -11.488, 13.957], [-9.414, -14.955, 13.976], [-15.067, -11.448, 13.945], [-13.153, -14.966, 14.005], [-5.619, -14.999, 13.953], [-11.257, -2.182, 12.56], [-3.807, -2.18, 12.556], [-13.193, -5.698, 12.549], [-7.505, -2.122, 12.553], [-5.652, -5.668, 12.501], [-3.784, -9.208, 12.513], [-9.352, -5.666, 12.516], [-7.531, -9.187, 12.502], [-5.635, -12.726, 12.545], [-11.264, -9.21, 12.548], [-9.417, -12.718, 12.54], [-7.526, -16.218, 12.582], [-13.167, -12.706, 12.584], [-11.292, -16.19, 12.585], [-15.007, -16.212, 12.577], [0.0, 0.0, 9.814], [-9.403, -17.54, 9.814], [-1.88, -3.508, 9.814], [-13.164, -17.54, 9.814], [-5.642, -3.508, 9.814], [-3.761, -7.016, 9.814], [-9.403, -3.508, 9.814], [-7.522, -7.016, 9.814], [-5.642, -10.524, 9.814], [-11.283, -7.016, 9.814], [-9.403, -10.524, 9.814], [-7.522, -14.032, 9.814], [-13.164, -10.524, 9.814], [-11.283, -14.032, 9.814], [-15.044, -14.032, 9.814], [-1.88, -1.169, 8.427], [-5.642, -1.169, 8.427], [-3.761, -4.677, 8.427], [-9.403, -1.169, 8.427], [-7.522, -4.677, 8.427], [-5.642, -8.185, 8.427], [-11.283, -4.677, 8.427], [-9.403, -8.185, 8.427], [-7.522, -11.693, 8.427], [-13.164, -8.185, 8.427], [-11.283, -11.693, 8.427], [-9.403, -15.201, 8.427], [-15.044, -11.693, 8.427], [-13.164, -15.201, 8.427], [-5.642, -15.201, 8.427], [-11.283, -2.339, 7.0], [-3.761, -2.339, 7.0], [-13.164, -5.847, 7.0], [-7.522, -2.339, 7.0], [-5.642, -5.847, 7.0], [-3.761, -9.354, 7.0], [-9.403, -5.847, 7.0], [-7.522, -9.354, 7.0], [-5.642, -12.862, 7.0], [-11.283, -9.354, 7.0], [-9.403, -12.862, 7.0], [-7.522, -16.37, 7.0], [-13.164, -12.862, 7.0], [-11.283, -16.37, 7.0], [-15.044, -16.37, 7.0]]}, "structure_after_dft": {"cell_A": [[-11.283, 0.0, 0.0], [-5.642, -17.54, 0.0], [0.0, 0.0, 27.129]], "symbols": ["Se", "Se", "Pd", "Pd", "Se", "Se", "Se", "Se", "Pd", "Pd", "Se", "Se", "Se", "Se", "Pd", "Pd", "Se", "Se", "Se", "Se", "Pd", "Pd", "Se", "Se", "Se", "Se", "Pd", "Pd", "Se", "Se", "Se", "Se", "Pd", "Pd", "Se", "Se", "Te", "Te", "Te", "Te", "Te", "Te", "Te", "Te", "Te", "Te", "Te", "Te", "Te", "Te", "Te", "Rh", "Rh", "Rh", "Rh", "Rh", "Rh", "Rh", "Rh", "Rh", "Rh", "Rh", "Rh", "Rh", "Rh", "Rh", "Te", "Te", "Te", "Te", "Te", "Te", "Te", "Te", "Te", "Te", "Te", "Te", "Te", "Te", "Te", "Te", "Te", "Te", "Te", "Te", "Te", "Te", "Te", "Te", "Te", "Te", "Te", "Te", "Te", "Te", "Rh", "Rh", "Rh", "Rh", "Rh", "Rh", "Rh", "Rh", "Rh", "Rh", "Rh", "Rh", "Rh", "Rh", "Rh", "Te", "Te", "Te", "Te", "Te", "Te", "Te", "Te", "Te", "Te", "Te", "Te", "Te", "Te", "Te"], "positions_A": [[-24.185, -21.239, 19.905], [-22.571, -18.309, 20.127], [-21.989, -20.475, 19.161], [-19.152, -17.544, 19.179], [-21.432, -16.862, 18.601], [-19.808, -19.722, 18.368], [-24.199, -15.322, 20.178], [-22.577, -12.356, 20.02], [-22.004, -14.626, 19.35], [-19.152, -11.731, 19.048], [-21.408, -11.092, 18.318], [-19.822, -13.993, 18.485], [-18.524, -21.207, 19.731], [-16.943, -18.29, 19.894], [-16.312, -20.471, 19.019], [-13.47, -17.549, 19.336], [-15.647, -16.856, 18.491], [-14.048, -19.739, 18.445], [-18.513, -15.333, 19.968], [-16.937, -12.392, 19.85], [-16.317, -14.636, 19.162], [-13.485, -11.722, 19.126], [-15.681, -11.079, 18.302], [-14.038, -14.008, 18.493], [-18.525, -9.498, 19.757], [-16.924, -6.596, 19.743], [-16.324, -8.809, 18.936], [-13.512, -5.863, 18.899], [-15.753, -5.13, 18.269], [-14.113, -8.11, 18.159], [-12.908, -9.447, 19.769], [-11.301, -6.563, 19.671], [-10.694, -8.804, 18.954], [-7.85, -5.874, 18.989], [-10.044, -5.136, 18.202], [-8.468, -8.122, 18.245], [0.078, 0.222, 15.191], [-9.437, -17.241, 15.202], [-1.952, -3.316, 15.176], [-13.189, -17.02, 15.464], [-5.673, -3.002, 15.452], [-3.892, -6.775, 15.184], [-9.278, -3.261, 15.194], [-7.402, -6.521, 15.392], [-5.742, -10.167, 15.257], [-11.19, -6.764, 15.208], [-9.306, -10.153, 15.274], [-7.479, -13.723, 15.227], [-13.14, -10.178, 15.295], [-11.249, -13.636, 15.332], [-15.086, -13.614, 15.322], [-1.886, -0.982, 13.895], [-5.878, -0.82, 13.948], [-4.068, -4.4, 13.904], [-9.129, -0.915, 13.902], [-7.229, -4.372, 13.868], [-5.894, -7.943, 13.815], [-11.235, -4.462, 13.882], [-9.099, -7.857, 13.92], [-7.547, -11.476, 13.83], [-13.172, -7.918, 13.895], [-11.207, -11.368, 13.936], [-9.411, -14.938, 13.882], [-15.076, -11.367, 13.941], [-13.19, -14.847, 13.961], [-5.574, -14.991, 13.885], [-11.175, -2.122, 12.584], [-3.901, -2.071, 12.577], [-13.261, -5.563, 12.577], [-7.451, -2.173, 12.363], [-5.659, -5.746, 12.318], [-3.837, -9.106, 12.536], [-9.25, -5.572, 12.536], [-7.55, -9.301, 12.346], [-5.614, -12.714, 12.521], [-11.163, -9.038, 12.589], [-9.427, -12.712, 12.467], [-7.506, -16.22, 12.556], [-13.152, -12.561, 12.571], [-11.347, -16.088, 12.528], [-14.959, -16.172, 12.512], [0.0, 0.0, 9.825], [-9.403, -17.54, 9.825], [-1.88, -3.508, 9.825], [-13.164, -17.54, 9.825], [-5.642, -3.508, 9.825], [-3.761, -7.016, 9.825], [-9.403, -3.508, 9.825], [-7.522, -7.016, 9.825], [-5.642, -10.524, 9.825], [-11.283, -7.016, 9.825], [-9.403, -10.524, 9.825], [-7.522, -14.032, 9.825], [-13.164, -10.524, 9.825], [-11.283, -14.032, 9.825], [-15.044, -14.032, 9.825], [-1.88, -1.169, 8.452], [-5.642, -1.169, 8.452], [-3.761, -4.677, 8.452], [-9.403, -1.169, 8.452], [-7.522, -4.677, 8.452], [-5.642, -8.185, 8.452], [-11.283, -4.677, 8.452], [-9.403, -8.185, 8.452], [-7.522, -11.693, 8.452], [-13.164, -8.185, 8.452], [-11.283, -11.693, 8.452], [-9.403, -15.201, 8.452], [-15.044, -11.693, 8.452], [-13.164, -15.201, 8.452], [-5.642, -15.201, 8.452], [-11.283, -2.339, 7.029], [-3.761, -2.339, 7.029], [-13.164, -5.847, 7.029], [-7.522, -2.339, 7.029], [-5.642, -5.847, 7.029], [-3.761, -9.354, 7.029], [-9.403, -5.847, 7.029], [-7.522, -9.354, 7.029], [-5.642, -12.862, 7.029], [-11.283, -9.354, 7.029], [-9.403, -12.862, 7.029], [-7.522, -16.37, 7.029], [-13.164, -12.862, 7.029], [-11.283, -16.37, 7.029], [-15.044, -16.37, 7.029]]}}], "notes_on_the_results": {"notes": ["the contact's top layer has distorted, by up to 0.32 Å, as in a charge density wave that fits this cell or by the sheet's pull, while the slab's bottom was held flat, so the barriers include any change that this makes in the contact"]}, "run_times": ["starting structure from the learned potential PET-MAD (126 atoms): 51 s on 16 vCPUs (AMD EPYC).", "r²SCAN+rVV10 relaxation in our DFT code, 2 runs (126 atoms): 1,231 to 5,431 s each on 60 vCPUs (Intel Xeon).", "r²SCAN+rVV10 single point in our DFT code (126 atoms): 210 s on 60 vCPUs (AMD EPYC).", "r²SCAN+rVV10 single points on the whole and its two parts in our DFT code (126 atoms): 390 s on 60 vCPUs (AMD EPYC).", "single point in r²SCAN+rVV10, in our DFT code (90 atoms): 99 s on 16 vCPUs (AMD EPYC)."]}